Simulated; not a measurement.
{"formula": "Bi2ZnTiO6", "space_group": "P4mm", "property": "relaxed structure and formation energy", "method": {"name": "r²SCAN+rVV10", "program": "dft", "known_error": "On layered crystals in our tests, it missed measured formation enthalpies by 0.08 eV per atom and volumes by 1.9% on average. Its competing phases and elements may have used any of our builds. Put on one zero, their energies agreed within 0.13 meV per atom in nine of ten, but about one magnetic run in fifty ended in another state."}, "notes": ["A learned potential took the relaxation's first steps, and DFT finished it. No distortion of lower symmetry was looked for, except any that an order of spins or orbitals brings, so the crystal may be unstable against one.", "The values with spin–orbit coupling rest on a further run, with no atom moved. All the others leave it out. In our tests on four compounds of Pb, formation energies lay 0.12 eV per atom below measured enthalpies on average without the coupling, and 0.03 below with it.", "The hull is built from a list of measured and predicted phases of these elements, in the same method. Most of those were relaxed by a learned potential and then loosely by DFT, which in a few left the potential's cell as it was.", "In our tests the cohesive energies of 22 transition metals missed by 0.4 eV per atom on average, and a compound carries its elements' errors in proportion.", "Without spin–orbit coupling, which lowers free atoms of Tl, Pb, Bi and Po, the cohesive energy is too high.", "A label such as Bi1 counts that element's sites, in the structure's order.", "The gap in r²SCAN+rVV10 is typically 20 to 30% too narrow, by our tests.", "With spin–orbit coupling a gap in r²SCAN+rVV10 is usually too narrow, so it needn't be nearer the real one than the gap without."], "caution": "Some of these results are doubtful; see the notes after them.", "values": {"formation_energy_eV_per_atom": -1.985, "energy_above_hull_meV_per_atom": 69, "cohesive_energy_eV_per_atom": 4.86, "band_gap_eV": 1.12, "gap_is_direct": false, "least_direct_gap_eV": 1.93, "density_g_per_cm3": 7.82, "volume_Å3_per_atom": 13.32, "magnetic_order": "none", "formation_energy_with_spin_orbit_eV_per_atom": -1.895, "band_gap_with_spin_orbit_eV": 0.92, "least_direct_gap_with_spin_orbit_eV": 1.78, "dimensions_of_bonding": 3, "is_polar": true, "nearest_neighbours_Å": {"Ti–O": 1.7, "Zn–O": 1.93, "Bi–O": 2.22}, "neighbours": {"Bi1": "8 O (4 at 2.22 and 4 at 2.95 Å)", "Bi2": "8 O (4 at 2.39 and 4 at 2.70 Å)", "Zn": "5 O (1 at 1.93 and 4 at 2.03 Å) [ZnO₅ square pyramid]", "Ti": "5 O (1 at 1.70 and 4 at 1.96 Å) [TiO₅ square pyramid; 1 more O at 2.59 Å]", "O1": "1 Zn at 1.93 Å and 4 Bi at 2.70 Å", "O2": "1 Ti at 1.70 Å and 4 Bi at 2.95 Å", "O3": "2 Zn at 2.03 Å and 2 Bi at 2.22 Å", "O4": "2 Ti at 1.96 Å (146° apart) and 2 Bi at 2.39 Å"}, "shortest_distances_of_other_pairs_Å": {"Bi–Zn": 3.31, "Bi–Ti": 3.36, "Bi–Bi": 3.75, "Zn–Zn": 3.75, "Ti–Ti": 3.75}, "lowest_mixture_of_other_formulas": [{"formula": "Bi4Ti3O12", "space_group": "Aea2", "share_of_atoms": 0.594, "formation_energy_eV_per_atom": -2.36, "structure_is_from": "the Materials Project"}, {"formula": "Bi12TiO20", "space_group": "I23", "share_of_atoms": 0.206, "formation_energy_eV_per_atom": -1.546, "structure_is_from": "the Materials Project"}, {"formula": "ZnO", "space_group": "P6_3mc", "share_of_atoms": 0.2, "formation_energy_eV_per_atom": -1.665, "structure_is_from": "the Materials Project"}], "energy_above_that_mixture_meV_per_atom": 69}, "structure": {"cell": {"a": 3.748, "c": 9.48}, "sites": [["Bi", "1a", 0, 0, 0], ["Bi", "1a", 0, 0, 0.468], ["Zn", "1b", 0.5, 0.5, 0.2083], ["Ti", "1b", 0.5, 0.5, 0.6852], ["O", "1b", 0.5, 0.5, 0.4124], ["O", "1b", 0.5, 0.5, 0.8644], ["O", "2c", 0.5, 0, 0.1252], ["O", "2c", 0.5, 0, 0.6244]], "relaxed_in": "r²SCAN+rVV10", "before_relaxation": {"source": "a calculated one from the Materials Project", "space_group": "P4mm", "cell": {"a": 3.782, "c": 9.956}, "sites": [["Bi", "1a", 0, 0, 0], ["Bi", "1a", 0, 0, 0.4683], ["Zn", "1b", 0.5, 0.5, 0.2063], ["Ti", "1b", 0.5, 0.5, 0.6801], ["O", "1b", 0.5, 0.5, 0.404], ["O", "1b", 0.5, 0.5, 0.8519], ["O", "2c", 0.5, 0, 0.1202], ["O", "2c", 0.5, 0, 0.6185]]}}, "notes_on_the_results": {"notes": ["Through its 8 O, Bi1 shares faces with 4 Bi, edges with 4 Zn, and corners with 4 Bi and 4 Ti. Through its 8 O, Bi2 shares faces with 4 Bi, edges with 4 Ti, and corners with 4 Bi and 4 Zn. Through its 5 O, Zn shares edges with 4 Bi, and corners with 4 Bi and 4 Zn (Zn–O–Zn 134°). Through its 5 O, Ti shares edges with 4 Bi, and corners with 4 Bi and 4 Ti (Ti–O–Ti 146°).", "The strongest bonds, judged by their lengths, form layers, but the longer bonds between those add up to enough for the network to count as three-dimensional. They wouldn't if all were about 0.1 Å longer, so calling it three-dimensional says little about how firmly the layers hold.", "The formation energy is relative to rhombohedral Bi, hcp Zn, ω-Ti (lower in r²SCAN+rVV10 than its usual form) and O₂ molecules.", "Another structure of this formula, one from the Materials Project in space group Cm, lies 28 meV per atom below the crystal. That structure has a formation energy of −2.012 eV per atom and 13.5 Å³ per atom, and is listed with 10 atoms in its primitive cell. On its own mesh of k-points, that structure's gap is 1.5 eV in r²SCAN+rVV10.", "No moments survive from a start with parallel spins.", "The band gap is indirect, from A to Γ. The least direct gap lies at M."]}, "run_times": {"relaxation_and_ground_state": ["The learned potential PET-MAD, first guess at the structure, which DFT may not use (10 atoms): 17 s on 4 vCPUs (AMD EPYC).", "r²SCAN+rVV10 single point, 2 runs (10 atoms): 6 s (72 k-points, spin-polarised) and 10 s (64 k-points) on 4 vCPUs.", "r²SCAN+rVV10 relaxation (10 atoms, 72 k-points, 8 steps): 12 s on 4 vCPUs (AMD EPYC).", "r²SCAN+rVV10 relaxation (10 atoms, 294 k-points, 2 steps): 13 s on 16 vCPUs (Intel Xeon).", "r²SCAN+rVV10 single point with band energies, 2 runs (10 atoms, 72 k-points): 6 s (bands at 16 k-points) and 22 s (bands at 64 k-points) on 4 vCPUs.", "r²SCAN+rVV10+SOC single point with band energies, 2 runs (10 atoms, 64 k-points): 8 s (bands at 12 k-points) and 10 s (with a search for the band edges over many further k-points) on 16 vCPUs (Intel Xeon).", "Together these used 13 vCPU-minutes."]}}